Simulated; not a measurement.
{"material": "amorphous As₂₃Ge₅Se₇₂", "family": "selector and phase-change alloys", "design": {"base": "Se", "second": "As", "second_percent": 23, "third": "Ge", "third_percent": 5, "fourth": null, "fourth_percent": 0}, "nominal_atomic_percent": {"As": 23.0, "Ge": 5.0, "Se": 72.0}, "method": "A learned potential (a NEP) cooled 6 melts of about 100 atoms (starting temperature 1200 K) at 0.7 K/ps, under 0.3 GPa, and another, PET-MAD, annealed them. r²SCAN+rVV10 then relaxed each glass's atoms and volume at 0 K. The melts were cooled under a load, which was chosen to bring six trial glasses near their measured densities. So fast a quench leaves more disorder than a real glass has, and the composition may really crystallise or unmix. VASP then calculated the cells in r²SCAN+rVV10 at one k-point, without spin. A cell counts as relaxed if no force is over 0.15 eV/Å. A learned potential proposes how the ions follow a strain or a field, and directions in which it slides are pinned. That can leave one cell's modulus a fifth too high. The moduli are Voigt's averages, an upper bound. Neighbours are counted within 0.4 Å of the sum of their covalent radii but not across four-membered rings, and their means are over the atoms. The mean bond length averages each kind of bond's median. The formation energy is from the elements' crystals and molecules, whose runs had their own cutoff and k-meshes, with no correction. The electrons' responses are plain r²SCAN's. The spectrum is of independent electrons on a finer mesh, with the empty bands raised by HSE06's shift. Tauc's line is fitted where α is 100,000 to 400,000 per cm. The index is at 1550 nm, from that spectrum alone. The index leaves out the defects' absorption, below the Tauc gap or under 0.25 eV in r²SCAN. A nearly gapless cell's index can be a fifth from the others'.", "check_against_measurements": {"summary": "Against measurements on chalcogenide films and glasses, this method's mean error, and its root-mean-square error in a change, were: density 3% low and 4% (32 cases, and 1 with no value); Young's modulus 14% low and 20% (32 cases); index 7% high and 11% (18 cases); dielectric constant κ 4% high and 24% (8 cases, and 2 with no value); Tauc gap 22% low and 29% (27 cases). Over amorphous materials of all sorts, they were 1% high and 2% for 50 bond lengths, and 1% high and 13% for 53 coordination numbers. Between like materials the Tauc gap did no better than predicting no change. There were too few cases to judge dielectric constant κ. No formation energy or thermal conductivity was compared.", "properties": {"density": {"bar": "met", "least_change_taken_as_resolved": "10%"}, "Young's modulus": {"bar": "missed, with an error in a change of 20%, against a bar of 13% and 44% for predicting no change", "least_change_taken_as_resolved": "22%"}, "refractive index": {"bar": "missed, with an error in a change of 11%, against a bar of 3.5% and 22% for predicting no change", "least_change_taken_as_resolved": "13%"}, "mean bond length": {"bar": "missed, with an error in a change of 2.7% among films, against a bar of 2% and 22% for predicting no change", "least_change_taken_as_resolved": "4%"}, "mean coordination number": {"bar": "missed, with an error in a change of 13% (15% among films), against a bar of 10% and 69% for predicting no change", "least_change_taken_as_resolved": "17%"}}, "failed": {"Tauc gap, between like materials": "an error in a change of 29%, against a bar of 9% and 24% for predicting no change"}}, "remarks": ["Tauc's line is fitted to the cells' mean r²SCAN spectrum of independent electrons, raised by that much, where α is 100,000 to 400,000 cm⁻¹."], "density_g_per_cm3": {"mean": 4.33, "standard_error": 0.017, "cells": 6}, "youngs_modulus_gpa": {"mean": 14.526, "standard_error": 0.281, "cells": 6}, "refractive_index": {"mean": 2.698, "standard_error": 0.019, "cells": 4}, "static_dielectric_constant": {"mean": 9.388, "standard_error": 0.435, "cells": 4}, "tauc_gap_ev": {"mean": 1.576, "standard_error": 0.012, "cells": 4}, "mean_coordination": {"mean": 2.333, "standard_error": 0.003, "cells": 6}, "mean_bond_length_angstrom": {"mean": 2.403, "standard_error": 0.001, "cells": 6}, "formation_energy_ev_per_atom": {"mean": -0.034, "standard_error": 0.002, "cells": 6}, "reuss_lower_bound_on_youngs_modulus_gpa": 12.668, "neighbours": {"As": {"Se": {"number": 3.0, "median_distance_angstrom": 2.426}}, "Ge": {"As": {"number": 0.033, "median_distance_angstrom": 2.475}, "Se": {"number": 3.967, "median_distance_angstrom": 2.385}}, "Se": {"As": {"number": 0.958, "median_distance_angstrom": 2.426}, "Ge": {"number": 0.275, "median_distance_angstrom": 2.385}, "Se": {"number": 0.769, "median_distance_angstrom": 2.356}}}, "spectrum": {"note": "Near and below the gap it includes the defect states that so fast a quench leaves.", "photon_energy_ev": [0.6, 1.1, 1.6, 2.1, 2.6, 3.1, 3.6, 4.1, 4.6], "epsilon_2": [0.0, 0.0, 0.038, 1.408, 4.45, 6.645, 8.07, 8.745, 8.619]}, "notes_on_the_results": {"remarks": ["HSE06's highest filled and lowest empty levels at Γ, which may be a defect's, lie 1.87, 1.51, 1.87, 1.97 eV apart in the cells. It puts the six levels on each side of the gap 0.57 eV further apart, on average, than r²SCAN does.", "The cells' own indices are 2.660, 2.747, 2.709, 2.674, and those cells' mean density is 4.339 g/cm³."]}, "run_times": ["melt and quench on a learned NEP in LAMMPS, and an anneal on PET-MAD-S 1.6, 6 runs (97 to 103 atoms): 1,225 to 1,525 s each on 4 vCPUs (AMD EPYC).", "r²SCAN+rVV10 relaxation in VASP, 6 runs (97 to 103 atoms): 519 to 1,767 s each on 16 vCPUs (AMD EPYC, Intel Xeon).", "r²SCAN response to a field in VASP, 4 runs (97 to 103 atoms): 1,014 to 1,969 s each on 16 vCPUs (AMD EPYC, Intel Xeon).", "r²SCAN+rVV10 force constants in VASP, 4 runs (97 to 103 atoms): 503 to 832 s each on 16 vCPUs (AMD EPYC, Intel Xeon).", "r²SCAN+rVV10 elastic constants in VASP, 6 runs (97 to 103 atoms): 791 to 1,409 s each on 16 vCPUs (AMD EPYC, Intel Xeon).", "HSE06 levels in VASP, 4 runs (97 to 103 atoms): 162 to 246 s each on 16 vCPUs (AMD EPYC, Intel Xeon).", "r²SCAN optical spectrum in VASP, 4 runs (97 to 103 atoms): 419 to 653 s each on 16 vCPUs (AMD EPYC, Intel Xeon)."]}